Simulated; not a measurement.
{"series": "Adatoms on Ni(111) under 3% of biaxial tension", "what_changes": "the adatom", "about": "These values are gathered from the members' own records, and the series may have further members that aren't given here. A pair of members is compared in the methods that have both. The methods disagree on it if two put it in opposite orders, each by more than any stated margin, and it's otherwise too close to tell if one is within that margin. Signs are counted likewise. A percentage is null where the mean size is within the margin. Agreement between methods doesn't show that they're right.", "quantities": [{"quantity": "barrier for hopping, in the easiest direction, in eV", "methods_and_checks": ["Plane-wave PAW in the DFT code. Sites and paths were searched on a learned potential that was corrected to each member's first method, and were converged in every semilocal one, while any hybrid's values are single points. A barrier for hopping is the highest saddle on the lowest route that was found from the adatom's lowest site to a copy of it, less that site's energy. On flat faces, mostly of metals, r²SCAN+rVV10's barriers have a median error of 26% against 87 measurements, which misses our mark of 20%. No strained, capped, alloyed or partly covered metal was among them."], "members": [{"member": "Al", "RPBE": 0.088, "r²SCAN+rVV10": 0.096}, {"member": "Ti", "RPBE": 0.139, "r²SCAN+rVV10": 0.147}, {"member": "Mn", "RPBE": 0.071, "r²SCAN+rVV10": 0.077}, {"member": "Co", "RPBE": 0.101, "r²SCAN+rVV10": 0.08}, {"member": "Ni", "RPBE": 0.095, "r²SCAN+rVV10": 0.089}, {"member": "Cu", "RPBE": 0.072, "r²SCAN+rVV10": 0.101}, {"member": "Ru", "RPBE": 0.097, "r²SCAN+rVV10": 0.108}, {"member": "Ag", "RPBE": 0.051, "r²SCAN+rVV10": 0.07}, {"member": "Ta", "RPBE": 0.141, "r²SCAN+rVV10": 0.181}, {"member": "Ir", "RPBE": 0.092, "r²SCAN+rVV10": 0.091}, {"member": "Pt", "RPBE": 0.074, "r²SCAN+rVV10": 0.125}, {"member": "Au", "RPBE": 0.088, "r²SCAN+rVV10": 0.124}], "agreement": {"margin": 0.02, "r²SCAN+rVV10 against RPBE": {"on_each_member's_sign": {"agree": 12, "disagree": 0}, "on_each_pair's_order": {"agree": 27, "disagree": 3, "too_close_to_tell": 36}, "mean_difference": 0.015, "mean_absolute_difference_as_percent_of_the_mean_size": 21.3, "mean_absolute_difference_in_changes_between_members_as_percent_of_their_mean_size": 83.1}}}, {"quantity": "adsorption energy, in eV", "methods_and_checks": ["Plane-wave PAW in the DFT code. Sites and paths were searched on a learned potential that was corrected to each member's first method, and were converged in every semilocal one, while any hybrid's values are single points. An adsorption energy is from the clean slab and the free atom, and is negative where the atom binds. Against 26 measured adsorption energies of metal atoms, nearly all on metals, r²SCAN+rVV10's median error is 26% (0.53 eV; always guessing the measured median gives 15%), and it binds too strongly in 21. That misses our mark of 10%."], "members": [{"member": "Al", "RPBE": -3.541, "r²SCAN+rVV10": -4.169}, {"member": "Ti", "RPBE": -4.932, "r²SCAN+rVV10": -4.946}, {"member": "Mn", "RPBE": -2.906, "r²SCAN+rVV10": -3.389}, {"member": "Co", "RPBE": -3.153, "r²SCAN+rVV10": -3.652}, {"member": "Ni", "RPBE": -3.117, "r²SCAN+rVV10": -3.574}, {"member": "Cu", "RPBE": -2.543, "r²SCAN+rVV10": -3.343}, {"member": "Ru", "RPBE": -4.047, "r²SCAN+rVV10": -4.672}, {"member": "Ag", "RPBE": -1.988, "r²SCAN+rVV10": -2.808}, {"member": "Ta", "RPBE": -6.03, "r²SCAN+rVV10": -6.589}, {"member": "Ir", "RPBE": -4.653, "r²SCAN+rVV10": -5.348}, {"member": "Pt", "RPBE": -4.173, "r²SCAN+rVV10": -5.14}, {"member": "Au", "RPBE": -2.608, "r²SCAN+rVV10": -3.647}], "agreement": {"margin": 0.02, "r²SCAN+rVV10 against RPBE": {"on_each_member's_sign": {"agree": 12, "disagree": 0}, "on_each_pair's_order": {"agree": 61, "disagree": 4, "too_close_to_tell": 1}, "mean_difference": -0.632, "mean_absolute_difference_as_percent_of_the_mean_size": 17.4, "mean_absolute_difference_in_changes_between_members_as_percent_of_their_mean_size": 22.4}}}]}